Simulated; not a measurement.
{"formula": "Cu2CdSnSe2S2", "space_group": "Fmm2", "property": "lattice thermal conductivity", "of": {"temperature_K": 300}, "method": {"name": "the phonons' Boltzmann equation with three-phonon, four-phonon and isotope scattering, and wave-like tunnelling between branches, on forces from r²SCAN", "program": "The DFT code, phono3py 4.13 and FourPhonon 1.3, with our own scripts for the force constants", "known_error": "In our test of r²SCAN near 300 K on 44 crystals that are bonded in three dimensions, it lay typically 13% above single crystals' measured values and 50% above polycrystals', and one in ten was off by a factor of 2."}, "notes": ["Se and S are ordered here on sites with like surroundings, over which a real sample may mix them at random. The conductivity is the ordered model's. Scattering by disorder is left out, so the disordered alloy's may be several times lower, above all where it mixes unlike masses.", "The conductivity is a mean over directions, for the perfect lattice as it is at 0 K, whether or not that survives to this temperature.", "The force constants were fitted to the forces in 178 randomly displaced supercells, without the long-range forces of Born charges, for which the crystal's gap in r²SCAN is too narrow.", "The strongest bonds set the cubic forces' share, which says little of a loosely held atom.", "The carriers' medians are weighted by the heat that each mode carries, and that of the free path needn't be the product of the other two. These medians follow whichever modes still carry the heat, so more scattering can raise them.", "Branches are counted from the lowest at each wavevector.", "The phonons' mesh has 1,620 wavevectors, and a listed mode's share of the heat is that of all its equivalent wavevectors together. The modes nearest Γ also stand for the longer waves that the mesh misses, so their shares, and those of the lowest frequencies, depend on the mesh. The four-phonon rates are sampled at random, so the lifetime and share of a mode that is scattered mostly that way can be far off.", "Tunnelling between branches is in the conductivity, and is left out of the shares of the heat and of the medians.", "The grains' walls are taken to scatter every phonon. The values by axis within one grain have the bulk crystal's tunnelling.", "Wavevectors q are in the reciprocal axes of the conventional cell.", "The values leave out spin–orbit coupling.", "The remaining notes are on the crystal's structure and ground state.", "r²SCAN puts Cu's and Ag's filled d levels too high, so such a compound's gap is typically 0.6 to 1.1 eV too narrow, and can close."], "values": {"conductivity_W_per_m_K": 5.0, "conductivity_by_axis_W_per_m_K": {"a": 5.4, "b": 5.4, "c": 4.3}, "isotopically_pure_conductivity_W_per_m_K": 5.1, "conductivity_in_100_nm_grains_W_per_m_K": 2.0, "conductivity_by_axis_within_one_100_nm_grain_W_per_m_K": {"a": 2.2, "b": 2.3, "c": 1.6}, "frequency_below_which_heat_is_carried_in_100_nm_grains_cm-1": {"50%": 37, "90%": 85}, "percent_of_heat_by_the_lowest_three_branches_in_100_nm_grains": 75, "lattice_thermal_diffusivity_mm2_per_s": 3.0, "isochoric_heat_capacity_MJ_per_m3_K": 1.71, "heat_carriers": {"median_free_path_nm": 220, "median_speed_km_per_s": 2.1, "median_lifetime_ps": 92, "percent_of_heat_capacity_that_carries_half_the_heat": 0.33}, "frequency_below_which_heat_is_carried_cm-1": {"50%": 26, "90%": 58}, "percent_of_heat_by_frequency_cm-1": {"0 to 20": 20, "20 to 30": 38, "30 to 40": 21, "40 to 50": 8, "50 to 60": 2, "60 to 70": 3, "70 to 80": 2, "over 80": 5}, "percent_of_heat_by_branch": {"1": 33, "2": 32, "3": 25, "4": 1, "5": 1, "6": 2, "7 to 24": 7}, "modes_that_carry_the_most_heat": [{"branch": 3, "at": "q = (0, 1/9, 0)", "equivalent_wavevectors": 2, "frequency_cm-1": 20, "speed_km_per_s": 4.3, "lifetime_ps": 210, "percent_of_heat": 3.7}, {"branch": 3, "at": "q = (0, 0, 1/5)", "equivalent_wavevectors": 2, "frequency_cm-1": 24, "speed_km_per_s": 3.9, "lifetime_ps": 180, "percent_of_heat": 3.6}, {"branch": 3, "at": "q = (1/9, 1/9, 0)", "equivalent_wavevectors": 4, "frequency_cm-1": 26, "speed_km_per_s": 3.9, "lifetime_ps": 130, "percent_of_heat": 3.3}, {"branch": 3, "at": "q = (1/9, 0, 0)", "equivalent_wavevectors": 2, "frequency_cm-1": 21, "speed_km_per_s": 4.5, "lifetime_ps": 160, "percent_of_heat": 3.0}, {"branch": 3, "at": "q = (1/9, 0, 1/5)", "equivalent_wavevectors": 4, "frequency_cm-1": 33, "speed_km_per_s": 4.2, "lifetime_ps": 76, "percent_of_heat": 2.6}, {"branch": 3, "at": "q = (0, 1/9, 1/5)", "equivalent_wavevectors": 4, "frequency_cm-1": 32, "speed_km_per_s": 4.1, "lifetime_ps": 76, "percent_of_heat": 2.5}, {"branch": 2, "at": "q = (1/9, 0, 0)", "equivalent_wavevectors": 2, "frequency_cm-1": 11, "speed_km_per_s": 2.4, "lifetime_ps": 460, "percent_of_heat": 2.5}, {"branch": 2, "at": "q = (1/9, 1/9, 0)", "equivalent_wavevectors": 4, "frequency_cm-1": 17, "speed_km_per_s": 2.5, "lifetime_ps": 210, "percent_of_heat": 2.2}], "heat_capacity_weighted_anharmonic_linewidth_percent_of_frequency": 3.4, "cubic_forces_at_classical_thermal_displacements_percent_of_harmonic": 23, "four_phonon_percent_of_heat_carrying_phonons_scattering": 19, "tunnelling_percent_of_conductivity": 2}, "structure": {"cell": {"a": 8.08, "b": 8.071, "c": 11.194}, "sites": [["Cu", "8b", 0.25, 0.25, 0], ["Cd", "4a", 0, 0, 0.2282], ["Sn", "4a", 0, 0, 0.7345], ["Se", "8d", 0.2464, 0, 0.8776], ["S", "8c", 0, 0.2393, 0.5976]], "relaxed_in": "r²SCAN", "starting_structure": "a calculated one from the Open Quantum Materials Database"}, "ground_state": {"method": "r²SCAN", "program": "dft", "energy_above_hull_meV_per_atom": 20, "magnetic_order": "none"}, "notes_on_the_results": {"notes": ["The conductivity would be 25% higher without four-phonon scattering, and unchanged in the relaxation-time approximation.", "Our own correction for the longest sound waves, which phono3py's mesh samples poorly, gives 15% of the conductivity.", "Tunnelling isn't calculated again for the mean values without four-phonon scattering, with one isotope of each element and in grains, but is held at 0.09 W/(m K).", "By the fitted force constants, the lowest optical mode at Γ is 52 cm⁻¹, moving the atoms mostly along b, with 37% of its kinetic energy on Cd, 29% on Cu and 19% on Se; and the lowest mode of the waves that double the cell, at the zone-boundary point q = (1, 0, 0), is 40 cm⁻¹, moving the atoms mostly along a, with 43% of its kinetic energy on Cd, 34% on Se and 22% on Sn. Under 40 cm⁻¹ the fit can be off by tens of cm⁻¹, and can hide a weak instability.", "A separate calculation of its harmonic spectrum, by frozen waves, found no imaginary mode at its own wavevectors."]}, "run_times": {"this_property": ["Drawing of randomly displaced supercells: 2 s on 4 vCPUs (AMD EPYC).", "r²SCAN single point, 182 runs: from 13 s (24 atoms, 32 k-points) to 1.8 min (32 atoms, 40 k-points) on 16 vCPUs, summing to 91 min.", "phono3py and FourPhonon, phonon Boltzmann transport with three-phonon scattering and randomly sampled four-phonon processes, after a fit of force constants to given forces (8 atoms, 1,620 three-phonon q-points): 6.8 min on 16 vCPUs (AMD EPYC).", "Together these used 26 vCPU-hours."]}}